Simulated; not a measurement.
{"material": "amorphous SiO₂/largely crystalline HfO₂ with an oxide layer of 75% Po and 25% Ra", "family": "dipole layers between amorphous silica and largely crystalline hafnia", "design": {"dopant": "Ra", "codopant": "Po", "share": 75}, "added_cations_1e14_per_cm2": {"Po": 5.44, "Ra": 1.81}, "method": "Learned potentials made this structure. NEP89 quenched the two films, and PET-MAD relaxed them, and then, with every mass set to 25 u, melted the middle of the stack at 5000 K, held it at 3200 K for 4.5 ps, cooled it to 1400 K in 9 ps and then to 100 K, and relaxed it. r²SCAN at 500 eV (PAW, Γ point, dipole correction) then relaxed it for up to 12 steps, towards 0.12 eV/Å. Atoms tagged 0 stayed where the potentials put them, and those tagged 2 moved as one body. The undoped stacks' and crystalline oxides' values were calculated beforehand in the DFT code, with the same PAW files. A threshold shift is the vacuum step of a blank, which is the same stack with a layer of HfO₂, less this stack's.", "check_against_measurements": "This method missed its check: for six elements, differences between mean shifts were 0.32 V off, where 0.25 was allowed and predicting no change gives 0.44. That supports a large change's direction, and not its size. The other quantities are unchecked. No measured shift was compared for Po. No measured shift was compared for Ra.", "limits": "There is no silicon channel, gate metal or fixed charge, and the layer was put at the interface by hand. The potentials have no explicit long-range electrostatics. PET-MAD's energies favour large dipoles more than r²SCAN's do, so it probably exaggerates differences between layers. The slab's free faces can set its gap. The melt's height is fixed by an assumed volume for each oxide, which the added thickness mostly repeats.", "note": "This is one small glass. Its step scatters from glass to glass by 0.6 to 1.2 V, depending on the layer, so only the mean of many is a prediction. A state's shares are as the DFT code divides it among the atoms, and another division would give other shares.", "zero_of_the_shifts": "The blank only adds HfO₂ to HfO₂, which should shift nothing, yet its vacuum step lies 0.26 ± 0.05 V from that of the stack with no layer, for an unknown cause. So the zero of these shifts is unsure by about that much, and those from the blank were mostly more negative than the measured ones.", "threshold_shift_of_all_cells_V": {"mean": -1.266, "standard_error": 0.074, "cells": 126, "mean_from_the_stack_with_no_layer": -0.997}, "r2SCAN": {"vacuum_step_hafnia_less_silica_eV": -0.287, "slab_gap_eV": 2.896, "highest_filled_state_shares": {"O": 0.95, "Si": 0.0, "Hf": 0.05, "Ra": 0.0, "Po": 0.0}, "lowest_empty_state_shares": {"O": 0.48, "Si": 0.0, "Hf": 0.08, "Ra": 0.01, "Po": 0.43}, "threshold_shift_V": -1.554, "largest_force_left_eV_per_angstrom": 0.974, "dopants": {"Po": {"effective_coordination_number": 4.0, "oxygen_bond_angstrom": 2.116, "share_of_its_oxygens_on_Si": 0.29, "share_of_its_oxygens_on_Hf": 0.75}, "Ra": {"effective_coordination_number": 5.1, "oxygen_bond_angstrom": 2.802, "share_of_its_oxygens_on_Si": 0.0, "share_of_its_oxygens_on_Hf": 1.0}}, "Si_O_Si_bridges": 40, "oxygens_on_one_Si": 16, "O_O_bonds": 0}, "structure_from_the_learned_potentials": {"cell_angstrom": [10.5, 10.5, 30.0], "elements": "O Si O Si O O Si Si O Si O Si O O O O Si O O O O Si Si O O O Si O O O O O Si O O O O Si O O O O Si O O Si Si Si O O O Si O O Si O O O O O O Si Si O O O O O Si Si Si Si O Hf O O Hf O O O Hf Hf O O O Hf O Hf O Hf O O Hf O O O O Hf O O O O O Hf Hf O O Hf Hf O O Hf Hf O Hf O O Hf O O O O O O O O Hf O Hf O Hf O O O O O O Hf O O O Hf Hf Hf Ra O Po O O O Po Po O O O O Ra O Po O Po O Po O O O", "tags": "0011100001111100010101111001100101010111011010111111001101100000000000111122222221121211112122221211111121212222222221211112222111221212111121111111111111111111111111", "positions_angstrom": [[10.264, 2.8, 5.5], [2.263, 7.018, 7.045], [7.293, 6.277, 12.747], [7.365, 0.56, 12.316], [3.346, 7.558, 11.139], [3.798, 2.827, 8.29], [10.419, 5.594, 7.54], [8.931, 3.667, 6.009], [3.517, 6.931, 6.042], [3.948, 9.01, 11.546], [4.832, 1.434, 10.155], [3.726, 2.574, 9.906], [7.772, 4.188, 11.326], [2.821, 10.199, 11.567], [2.628, 7.058, 8.625], [5.298, 7.05, 7.866], [6.586, 6.3, 8.458], [6.122, 0.925, 13.235], [7.691, 7.498, 8.523], [8.871, 6.546, 10.664], [1.378, 5.684, 6.862], [8.696, 9.614, 14.316], [1.714, 0.905, 11.498], [8.997, 2.355, 9.858], [0.347, 0.263, 10.92], [4.754, 1.205, 6.348], [3.985, 2.627, 6.685], [7.111, 0.467, 10.707], [4.914, 6.948, 15.271], [5.816, 10.239, 8.319], [1.142, 0.468, 6.131], [8.661, 5.483, 18.232], [9.658, 3.0, 8.571], [7.498, 6.196, 15.977], [2.437, 2.69, 6.137], [9.893, 8.538, 14.39], [10.167, 6.987, 8.317], [7.507, 5.795, 11.236], [2.297, 2.001, 10.453], [1.335, 1.462, 12.975], [7.506, 3.908, 5.223], [1.006, 8.192, 10.483], [5.757, 0.148, 9.88], [3.308, 9.922, 7.441], [2.368, 4.572, 12.983], [5.055, 7.336, 6.278], [0.308, 9.529, 9.895], [9.041, 7.525, 9.356], [6.407, 5.893, 10.033], [8.512, 1.863, 12.416], [9.279, 9.077, 9.69], [3.896, 4.156, 12.494], [1.452, 8.335, 6.537], [1.031, 9.946, 8.537], [2.136, 7.062, 10.163], [4.81, 5.371, 13.024], [5.306, 8.948, 6.055], [1.585, 5.629, 10.627], [0.071, 4.176, 14.186], [5.923, 6.235, 5.413], [10.247, 4.506, 8.723], [1.723, 9.815, 7.116], [6.281, 4.722, 5.984], [6.855, 5.044, 7.474], [4.933, 3.802, 6.056], [8.547, 2.899, 7.392], [9.44, 5.187, 6.319], [0.447, 2.175, 7.986], [0.943, 2.064, 6.416], [4.836, 10.209, 7.013], [8.424, 6.757, 17.182], [8.833, 3.016, 11.297], [6.667, 1.443, 16.649], [6.351, 5.614, 14.387], [0.916, 6.304, 24.714], [0.911, 8.746, 24.775], [9.665, 2.358, 24.352], [2.662, 6.354, 22.755], [4.411, 6.303, 24.712], [2.663, 1.106, 22.771], [2.662, 7.6, 24.344], [2.658, 0.074, 16.727], [3.636, 0.312, 18.462], [9.662, 9.078, 22.962], [1.719, 8.833, 17.675], [6.164, 2.358, 24.353], [2.96, 8.198, 20.148], [9.656, 0.81, 20.662], [8.141, 9.725, 12.775], [1.124, 8.936, 19.531], [6.159, 6.358, 22.754], [8.268, 7.147, 20.428], [0.915, 4.941, 23.237], [2.662, 3.824, 22.956], [7.913, 8.746, 24.777], [0.913, 3.503, 24.771], [7.086, 3.764, 14.751], [9.662, 7.602, 24.345], [9.683, 9.744, 19.223], [6.408, 10.2, 18.767], [10.317, 3.496, 11.773], [1.956, 6.614, 15.531], [0.61, 7.102, 19.95], [4.636, 6.369, 17.423], [4.413, 10.193, 23.253], [3.072, 5.765, 18.514], [9.665, 6.354, 22.758], [0.727, 8.254, 15.87], [7.914, 10.194, 23.255], [6.164, 3.829, 22.958], [7.914, 1.061, 24.73], [2.663, 2.356, 24.353], [0.913, 10.193, 23.254], [9.666, 3.824, 22.954], [7.916, 4.94, 23.234], [0.916, 1.059, 24.73], [4.411, 8.744, 24.773], [7.728, 8.945, 19.654], [4.414, 1.058, 24.728], [7.712, 4.774, 21.073], [4.374, 5.261, 21.045], [0.964, 10.446, 20.994], [1.255, 4.819, 21.07], [6.164, 9.082, 22.966], [7.916, 3.503, 24.768], [6.163, 1.11, 22.771], [6.162, 7.6, 24.344], [5.075, 4.583, 16.293], [10.202, 2.185, 13.913], [0.671, 10.344, 16.008], [4.412, 4.94, 23.236], [2.662, 9.079, 22.962], [7.989, 10.332, 21.122], [9.664, 1.105, 22.772], [4.638, 10.423, 15.748], [7.911, 6.306, 24.708], [9.615, 2.15, 19.281], [2.577, 6.171, 20.477], [5.947, 8.067, 20.32], [7.498, 9.297, 15.359], [4.412, 3.501, 24.769], [6.225, 6.103, 20.615], [6.231, 9.81, 16.77], [4.56, 9.41, 19.576], [3.115, 2.141, 20.427], [7.703, 8.101, 17.782], [9.951, 1.044, 17.25], [2.538, 9.07, 14.983], [5.115, 9.325, 10.524], [4.377, 10.488, 21.151], [3.331, 7.394, 14.074], [6.818, 3.441, 16.729], [9.945, 7.132, 16.836], [4.269, 2.904, 13.426], [4.868, 8.368, 17.59], [4.535, 8.895, 13.046], [1.881, 4.084, 16.345], [4.041, 3.843, 10.886], [9.511, 5.556, 20.158], [10.246, 2.596, 15.96], [0.547, 5.318, 12.498], [5.931, 5.738, 18.687], [4.086, 0.908, 13.943], [2.892, 1.716, 15.516], [9.152, 0.652, 14.647], [1.349, 1.317, 17.942]]}, "structure_after_r2SCAN": {"cell_angstrom": [10.5, 10.5, 30.0], "elements": "O Si O Si O O Si Si O Si O Si O O O O Si O O O O Si Si O O O Si O O O O O Si O O O O Si O O O O Si O O Si Si Si O O O Si O O Si O O O O O O Si Si O O O O O Si Si Si Si O Hf O O Hf O O O Hf Hf O O O Hf O Hf O Hf O O Hf O O O O Hf O O O O O Hf Hf O O Hf Hf O O Hf Hf O Hf O O Hf O O O O O O O O Hf O Hf O Hf O O O O O O Hf O O O Hf Hf Hf Ra O Po O O O Po Po O O O O Ra O Po O Po O Po O O O", "tags": "0011100001111100010101111001100101010111011010111111001101100000000000111122222221121211112122221211111121212222222221211112222111221212111121111111111111111111111111", "positions_angstrom": [[10.264, 2.8, 5.5], [2.263, 7.018, 7.045], [7.391, 6.139, 12.767], [7.55, 0.383, 12.333], [3.302, 7.454, 11.274], [3.798, 2.827, 8.29], [10.419, 5.594, 7.54], [8.931, 3.667, 6.009], [3.517, 6.931, 6.042], [3.926, 8.926, 11.553], [4.921, 1.424, 10.124], [3.766, 2.508, 9.883], [7.772, 4.081, 11.286], [2.876, 10.131, 11.906], [2.628, 7.058, 8.625], [5.298, 7.05, 7.866], [6.586, 6.3, 8.458], [6.496, 0.797, 13.484], [7.691, 7.498, 8.523], [8.881, 6.494, 10.64], [1.378, 5.684, 6.862], [9.171, 9.443, 14.161], [1.786, 0.876, 11.651], [9.134, 2.351, 9.909], [0.478, 0.188, 10.973], [4.754, 1.205, 6.348], [3.985, 2.627, 6.685], [7.016, 0.19, 10.813], [5.432, 6.204, 15.296], [5.816, 10.239, 8.319], [1.142, 0.468, 6.131], [9.812, 5.104, 18.07], [9.658, 3.0, 8.571], [8.059, 5.666, 16.065], [2.437, 2.69, 6.137], [10.475, 8.499, 14.047], [10.167, 6.987, 8.317], [7.563, 5.701, 11.222], [2.39, 1.891, 10.516], [1.263, 1.494, 13.038], [7.506, 3.908, 5.223], [1.068, 8.153, 10.463], [5.7, 0.063, 9.877], [3.308, 9.922, 7.441], [2.833, 4.461, 12.969], [5.055, 7.336, 6.278], [0.364, 9.496, 9.916], [9.043, 7.511, 9.368], [6.438, 5.858, 10.037], [8.587, 1.703, 12.346], [9.323, 9.051, 9.736], [4.16, 3.663, 12.422], [1.452, 8.335, 6.537], [1.031, 9.946, 8.537], [2.138, 6.964, 10.184], [5.414, 4.339, 13.223], [5.306, 8.948, 6.055], [1.617, 5.555, 10.697], [0.649, 4.025, 14.43], [5.923, 6.235, 5.413], [10.247, 4.506, 8.723], [1.723, 9.815, 7.116], [6.281, 4.722, 5.984], [6.855, 5.044, 7.474], [4.933, 3.802, 6.056], [8.547, 2.899, 7.392], [9.44, 5.187, 6.319], [0.447, 2.175, 7.986], [0.943, 2.064, 6.416], [4.836, 10.209, 7.013], [9.276, 6.26, 17.003], [8.908, 2.971, 11.364], [7.592, 0.972, 16.74], [6.945, 4.964, 14.394], [1.911, 5.673, 24.668], [1.905, 8.115, 24.729], [10.66, 1.727, 24.307], [3.656, 5.722, 22.709], [5.406, 5.672, 24.666], [3.657, 0.475, 22.725], [3.656, 6.968, 24.298], [3.309, -0.421, 16.8], [3.948, -0.665, 18.677], [10.657, 8.447, 22.916], [2.218, 8.32, 17.422], [7.159, 1.727, 24.307], [3.905, 7.518, 20.139], [10.575, 0.206, 20.619], [8.429, 9.592, 12.708], [2.164, 8.452, 19.409], [7.154, 5.726, 22.708], [9.22, 6.619, 20.377], [1.91, 4.31, 23.191], [3.657, 3.193, 22.91], [8.908, 8.115, 24.731], [1.908, 2.872, 24.726], [8.283, 3.292, 14.616], [10.657, 6.971, 24.3], [10.628, 9.19, 19.172], [7.212, 9.619, 18.739], [10.204, 3.531, 12.122], [2.147, 6.455, 14.439], [1.595, 6.58, 19.857], [5.728, 5.719, 17.406], [5.407, 9.562, 23.207], [4.1, 5.198, 18.419], [10.66, 5.723, 22.712], [1.291, 8.06, 15.495], [8.909, 9.563, 23.21], [7.159, 3.198, 22.912], [8.909, 0.43, 24.684], [3.658, 1.725, 24.307], [1.907, 9.562, 23.208], [10.661, 3.193, 22.908], [8.911, 4.309, 23.189], [1.911, 0.428, 24.684], [5.406, 8.113, 24.728], [8.654, 8.376, 19.567], [5.409, 0.427, 24.683], [8.762, 4.226, 21.026], [5.349, 4.628, 20.988], [1.903, 9.879, 20.932], [2.175, 4.223, 20.977], [7.159, 8.451, 22.92], [8.911, 2.872, 24.722], [7.158, 0.479, 22.725], [7.157, 6.969, 24.298], [6.115, 3.895, 16.172], [10.149, 2.262, 14.041], [1.435, 10.091, 15.797], [5.407, 4.309, 23.19], [3.656, 8.448, 22.916], [8.944, 9.696, 21.072], [10.658, 0.474, 22.726], [5.281, 9.96, 15.98], [8.906, 5.675, 24.662], [10.337, 1.544, 19.208], [3.565, 5.54, 20.44], [6.872, 7.418, 20.22], [8.104, 8.852, 15.23], [5.407, 2.87, 24.723], [7.206, 5.472, 20.59], [6.973, 9.306, 16.753], [5.458, 8.747, 19.592], [4.007, 1.555, 20.478], [8.668, 7.624, 17.66], [10.678, 0.645, 17.3], [3.358, 8.531, 15.019], [4.821, 9.281, 10.295], [5.362, 9.863, 21.101], [4.138, 6.998, 13.905], [7.98, 2.929, 16.685], [10.601, 6.659, 16.185], [4.05, 2.082, 12.817], [5.805, 7.718, 17.561], [4.908, 8.71, 12.837], [2.451, 3.712, 16.35], [4.194, 3.792, 10.784], [10.523, 5.109, 20.11], [10.49, 2.382, 16.201], [0.969, 5.267, 12.803], [6.989, 4.929, 18.665], [4.53, 0.466, 14.035], [3.714, 1.408, 15.678], [9.542, 0.447, 14.657], [2.109, 1.0, 17.837]]}, "run_times": ["melt and quench of 2 cells with the learned potential PET-MAD, 64 runs (166 atoms): 2,063 to 6,003 s each on 4 vCPUs (AMD EPYC, Intel Xeon).", "r²SCAN relaxation, 128 runs (166 atoms): 557 to 3,109 s each on 16 vCPUs (AMD EPYC, Intel Xeon).", "HSE06 single point, 4 runs (166 atoms): 847 to 1,569 s each on 16 vCPUs (AMD EPYC, Intel Xeon)."]}